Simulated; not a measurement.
{"subject": "Diffusion of one Ni adatom on Ag(111)", "series": ["Adatoms on Ag(111), in which the adatom changes", "Ni adatoms on metals' close-packed faces, in which the substrate's metal changes"], "substrate": "The cell has Ag₆₄ and one adatom, in 11.53 × 11.53 Å at 60°, and is 22.6 Å high. It was cut from the fcc crystal (a = 4.077 Å in r²SCAN+rVV10), with close-packed rows along x, and its lowest 32 atoms are held. The clean slab was relaxed in each semilocal method, also from one random shake, which found nothing lower by over 0.02 eV. No other reconstruction was tried, whatever the real face does.", "method": {"r²SCAN+rVV10": "Plane-wave PAW in the DFT code, with a cutoff of 510 eV (the middle of a smooth one), 3 × 3 k-points centred on Γ, Gaussian smearing of 0.15 eV extrapolated to zero, and a dipole correction. Spin is collinear, with a free moment. Each site and saddle is converged to 0.03 eV/Å on DFT's own forces, and each saddle's DFT curvature along its path is negative or nearly zero, unless a doubt says otherwise. Forces had an SCF tolerance of 1e-6 eV an atom, which is looser than the default. Each energy had the default, and the program's search for lower electronic states.", "PBEsol": "Converged in the same way at its own lattice constant (-0.6%), with a cutoff of 420 eV. Its points began at r²SCAN+rVV10's, and it had no search of its own for other sites or paths.", "RPBE": "Converged in the same way at its own lattice constant (+3.3%), with a cutoff of 420 eV. Its points began at r²SCAN+rVV10's, and it had no search of its own for other sites or paths.", "search": "The learned potential PET-OMat-S v1.0.0, corrected to this case's 10 r²SCAN+rVV10 points, proposed the structures. From 6 unlike places it found 2 sites and traced 1 path between sites, and 4 exchanges with one surface atom, of which DFT followed the lowest if it came within about 0.6 eV of the hops. Every energy here is DFT's, but which sites a saddle joins, and the stability of each point in other directions, rest on that corrected potential. An exchange that DFT didn't follow can still end far below the adatom's lowest site.", "left_out": "The energies have no zero-point or thermal part, and no spin–orbit coupling. The cell is neutral, and the surface has no defects but those named."}, "known_errors": ["Against 87 measured barriers on flat faces, mostly of metals, r²SCAN+rVV10's median error is 26% (0.08 eV), more often too high than too low, which misses our mark of 20%. Between cases that share an adatom or a substrate and differ by over 0.1 eV, it has the right order in 169 of 186 pairs, with a mean error of 47% of the mean difference. The measurements have errors too, and those of different laboratories sometimes differ severalfold. On the 67 that all three have, the median errors are 25% in r²SCAN+rVV10, 26% in PBEsol and 19% in RPBE.", "Against 26 measured adsorption energies of metal atoms, nearly all on metals, r²SCAN+rVV10's median error is 26% (0.53 eV; always guessing the measured median gives 15%), and it binds too strongly in 21. That misses our mark of 10%.", "A harder search from other starts, begun on another potential, was made for 24 random cases of this sort. It changed none of 31 barriers by over 0.03 eV, and 2 more had a value in only one of the searches. Rearranged structures are only met by chance, and it met one over 0.1 eV below the usual search's lowest in 1 of those cases. In one its lowest site was 1.6 eV (20%) higher.", "In 15 random cases on flat metals, two more layers with a finer k-mesh and more vacuum changed barriers by a mean of 0.01 eV (2% of their mean size) and at most 0.03 eV, and adsorption energies by a mean of 0.04 eV (1% or less of their mean size) and at most 0.14 eV. In 1 case the larger cell gave no barrier. In one more the two cells' lowest sites were unlike structures, 2.8 eV apart.", "In 11 random cases on flat metals, a wider cell changed barriers by a mean of 0.01 eV (3% of their mean size) and at most 0.07 eV, and adsorption energies by a mean of 0.04 eV (1% of their mean size) and at most 0.11 eV. In one more the two cells' lowest sites were unlike structures, 1.1 eV apart."], "meanings": "An adsorption energy is from the clean slab and the free atom, and is negative where the atom binds. A barrier for hopping is the highest saddle on the lowest route that was found from the adatom's lowest site to a copy of it, less that site's energy. A structure counts as rearranged, and not as a site, if an atom of the slab has left its place, or if the adatom lies over 2 Å below where it would touch the slab from above (by covalent radii).", "energies_eV": {"barrier for hopping, in the easiest direction": {"r²SCAN+rVV10": 0.074, "PBEsol": 0.075, "RPBE": 0.053}, "adsorption energy": {"r²SCAN+rVV10": -2.611, "PBEsol": -3.066, "RPBE": -2.048}}, "agreement_between_methods": ["The barrier for hopping spans 0.022 eV among these 3 methods, or 33% of their mean size.", "The adsorption energy spans 1.018 eV among these 3 methods, or 40% of their mean size.", "They agree on the sign of each energy that more than one of them gives."], "rates_per_second": {"about": "At 25, 100, 250 and 400 °C, for crossing one copy of that saddle from the site that its barrier counts from, by transition-state theory with no tunnelling or recrossing. Every method takes r²SCAN+rVV10's prefactors, which treat the adatom alone, on a held slab, as a quantum harmonic oscillator. The prefactors haven't been checked against measurements, and an error of 0.1 eV in a barrier changes a rate 49-fold at 25 °C and 5.6-fold at 400 °C.", "hopping, in the easiest direction": {"prefactor": "2.1e12, 2.1e12, 2.1e12, 2.1e12 (from vibrations of 2.8, 2.9 and 5.2 THz at the site, and 3.9 and 5.2 THz across the saddle)", "note": "The barrier is under 3 kT from 25 °C in r²SCAN+rVV10, PBEsol and RPBE. The motion is then no longer by separate hops, and the rate is only a scale.", "r²SCAN+rVV10": "1.2e11, 2.1e11, 4.0e11, 5.8e11", "PBEsol": "1.1e11, 2.0e11, 3.9e11, 5.7e11", "RPBE": "2.7e11, 4.0e11, 6.4e11, 8.4e11", "fastest_over_slowest": "2.4, 2, 1.6, 1.5"}}, "routes_in_r²SCAN+rVV10": {"barrier for hopping, in the easiest direction": "Routes of this height span the whole plane. On the corrected potential one of them has 2 moves, of 1.6 and 1.7 Å, and advances by (1.4, 2.5) Å."}, "sites_and_saddles_in_r²SCAN+rVV10": {"lowest site": {"place": "an fcc hollow (above no atom of the second layer)", "nearest_neighbours_A": "2 Ag at 2.53, 1 Ag at 2.55", "height_over_the_clean_slab's_outermost_atom_A": 1.86, "most_displaced_atom_of_the_slab": "Ag, by 0.05 Å", "adatom's_Bader_charge_e": 0.12, "adatom's_Hirshfeld_moment_muB": 1.1, "cell's_moment_muB": 1.03, "change_in_the_work_function_eV": -0.28, "atoms_around_the_adatom_A": "Ni 0.00 0.00 0.00; Ag -1.49 -0.83 -1.88; Ag 1.49 -0.83 -1.87; Ag 0.00 1.72 -1.87; Ag 0.00 -3.29 -1.84; Ag -2.87 1.68 -1.85; Ag 2.88 1.68 -1.85"}, "saddle of the hop": {"energy_over_the_lowest_site_eV": 0.074, "place": "a bridge", "nearest_neighbours_A": "2 Ag at 2.48, 1 Ag at 2.93, 1 Ag at 2.97", "height_over_the_clean_slab's_outermost_atom_A": 1.83, "most_displaced_atom_of_the_slab": "Ag, by 0.15 Å", "adatom's_Bader_charge_e": 0.12, "adatom's_Hirshfeld_moment_muB": 1.11, "cell's_moment_muB": 1.03, "change_in_the_work_function_eV": -0.27, "adatom's_rough_share_of_the_motion_along_the_path": 0.96, "atoms_around_the_adatom_A": "Ni 0.00 0.00 0.00; Ag -1.56 0.01 -1.92; Ag 1.56 0.02 -1.92; Ag 0.00 -2.38 -1.72; Ag 0.00 2.42 -1.72; Ag 2.90 -2.49 -1.83; Ag -2.91 -2.49 -1.84; Ag -2.90 2.53 -1.84; Ag 2.90 2.53 -1.84; Ag 0.00 -0.81 -4.19"}, "other site 1": {"energy_over_the_lowest_site_eV": 0.01, "place": "an hcp hollow (above an atom of the second layer)", "nearest_neighbours_A": "2 Ag at 2.53, 1 Ag at 2.54", "height_over_the_clean_slab's_outermost_atom_A": 1.86, "most_displaced_atom_of_the_slab": "Ag, by 0.05 Å", "adatom's_Bader_charge_e": 0.12, "adatom's_Hirshfeld_moment_muB": 1.1, "cell's_moment_muB": 1.03, "change_in_the_work_function_eV": -0.28, "atoms_around_the_adatom_A": "Ni 0.00 0.00 0.00; Ag -1.48 0.83 -1.88; Ag 1.48 0.83 -1.88; Ag 0.00 -1.72 -1.88; Ag 0.00 3.30 -1.85; Ag 2.88 -1.68 -1.85; Ag -2.88 -1.68 -1.85"}}, "clean_surface": {"work_function_eV": {"r²SCAN+rVV10": 4.53, "PBEsol": 4.61, "RPBE": 4.25}, "top_layer's_d_band_centre_from_the_Fermi_level_eV": {"r²SCAN+rVV10": {"Ag": -4.45}}}, "free_atom": {"moment_muB": {"r²SCAN+rVV10": 2.0, "PBEsol": 2.0, "RPBE": 2.0}}, "run_times": ["r²SCAN+rVV10 relaxation of a bulk metal in the DFT code (1 atoms): 8 s on 8 vCPUs (AMD EPYC).", "r²SCAN+rVV10 relaxation of a clean slab (64 atoms): 305 s on 16 vCPUs (AMD EPYC).", "search for sites and paths on the learned potential PET-OMat-S v1.0.0 (65 atoms): 78 s on 8 vCPUs (Intel Xeon).", "r²SCAN+rVV10 single points that steer the search in the DFT code, 3 runs (65 atoms): 299 to 911 s each on 16 vCPUs (AMD EPYC, Intel Xeon).", "search for sites and paths on the learned potential PET-OMat-S v1.0.0, corrected to the DFT points so far, 2 runs (65 atoms): 157 to 167 s each on 8 vCPUs (AMD EPYC).", "r²SCAN+rVV10 points that settle a minimum, and its search for lower states, in the DFT code, 2 runs (65 atoms): 1,634 to 3,620 s each on 16 vCPUs (Intel Xeon).", "r²SCAN+rVV10 points that settle a saddle, and its search for lower states, in the DFT code (65 atoms): 6,949 s on 16 vCPUs (Intel Xeon 6975P-C).", "r²SCAN+rVV10 single point of a clean slab, with the search for lower states, in the DFT code (64 atoms): 326 s on 16 vCPUs (AMD EPYC).", "r²SCAN+rVV10 states of a free atom in the DFT code (1 atoms): 150 s on 8 vCPUs (AMD EPYC).", "r²SCAN+rVV10 single points for the adatom's vibrations in the DFT code, 2 runs (65 atoms): 1,438 to 4,500 s each on 16 vCPUs (AMD EPYC, Intel Xeon 6975P-C).", "PBEsol relaxation of a bulk metal in the DFT code (1 atoms): 8 s on 8 vCPUs (AMD EPYC).", "PBEsol relaxation of a clean slab, 2 runs (64 atoms): 17 to 150 s each on 16 vCPUs (AMD EPYC).", "PBEsol single point of a clean slab, with the search for lower states, in the DFT code (64 atoms): 175 s on 16 vCPUs (AMD EPYC).", "PBEsol states of a free atom in the DFT code (1 atoms): 58 s on 8 vCPUs (AMD EPYC).", "PBEsol points that settle a minimum, and its search for lower states, in the DFT code, 2 runs (65 atoms): 312 to 486 s each on 16 vCPUs (AMD EPYC, Intel Xeon).", "PBEsol points that settle a saddle, and its search for lower states, in the DFT code (65 atoms): 320 s on 16 vCPUs (AMD EPYC).", "RPBE relaxation of a bulk metal in the DFT code (1 atoms): 8 s on 8 vCPUs (AMD EPYC).", "RPBE relaxation of a clean slab, 2 runs (64 atoms): 17 to 169 s each on 16 vCPUs (AMD EPYC).", "RPBE single point of a clean slab, with the search for lower states, in the DFT code (64 atoms): 179 s on 16 vCPUs (AMD EPYC).", "RPBE states of a free atom in the DFT code (1 atoms): 18 s on 8 vCPUs (AMD EPYC).", "RPBE points that settle a minimum, and its search for lower states, in the DFT code, 2 runs (65 atoms): 285 s each on 16 vCPUs (AMD EPYC, Intel Xeon).", "RPBE points that settle a saddle, and its search for lower states, in the DFT code (65 atoms): 659 s on 16 vCPUs (Intel Xeon)."]}